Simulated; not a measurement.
{"formula": "AuAsO4", "space_group": "I-4", "property": "refractive index and optical absorption", "method": {"name": "r²SCAN by independent particles, moved to HSE06's gap, without excitons, local fields, phonons or spin–orbit coupling", "program": "dft", "known_error": "In our tests on 54 crystals with direct gaps over 1.2 eV, it missed the refractive index measured below the gap by 3% on average, while Abbe numbers were about a quarter too high, and absorption near the edge was often only half the measured."}, "notes": ["Local fields, which are strong in a molecule or a molecular ion, would lower the index most along its bonds, and can halve the birefringence. If p, d or f levels of Au form a band edge, spin–orbit coupling mixes them, which can brighten a weak or forbidden transition, though not one that parity forbids.", "If this gap lies between the filled and the empty d levels of Au, excitations within that shell can absorb light far below it.", "The onsets share the error of HSE06's gap. In our one test on a compound with trivalent Cu, Ag or Au, the mixed-valent AgO, HSE06's gap was a few tenths of an eV narrower than the measured one, though it often overstates other metals' gaps between d levels.", "Coordinates of k are in the reciprocal axes of the conventional cell.", "The remaining notes are on the crystal's structure and ground state.", "In our tests on compounds of Rh, Ir, Pd, Pt or Au with oxygen or a halogen, the gap in r²SCAN was typically 30 to 50% narrower than HSE06's, which may itself be too wide."], "caution": "Some of these results are doubtful; see the notes after them.", "values": {"refractive_index_at_long_wavelengths": 2.09, "electronic_permittivity": 4.36, "refractive_index_at_589_nm": 2.17, "refractive_index_at_589_nm_by_polarisation": {"across c": 2.3, "along c": 1.88}, "birefringence_at_long_wavelengths": 0.36, "birefringence_at_589_nm": 0.414, "abbe_number": 17, "onset_of_direct_absorption_at_1_per_μm_eV": 3.92, "onset_above_band_gap_eV": 0.19, "onset_of_direct_absorption_at_10_per_μm_eV": 3.92, "direct_absorption_at_589_nm_per_μm": 0, "efficiency_of_an_ideal_solar_cell_0.5_μm_thick_by_direct_absorption_percent": 0.1}, "structure": {"cell": {"a": 6.035, "c": 4.471}, "sites": [["Au", "2a", 0, 0, 0], ["As", "2c", 0, 0.5, 0.25], ["O", "8g", 0.1175, 0.3081, 0.0198]], "relaxed_in": "r²SCAN", "starting_structure": "a calculated one from the Open Quantum Materials Database"}, "ground_state": {"method": "r²SCAN", "program": "dft", "energy_above_hull_meV_per_atom": 51, "magnetic_order": "none"}, "notes_on_the_results": {"notes": ["Every transition is moved up by 1.33 eV, which makes the least direct gap 3.92 eV, as in HSE06. The band gap in HSE06 is 3.73 eV, and without phonons nothing is absorbed between the two.", "The transition across r²SCAN's least direct gap, at a point near k = (0.46, 0.07, 0), is weak: its Kane energy 2|p|²/m is 0.18 eV, as a mean over polarisations (0.09 across c and 0.34 along c). The first transition at that point whose mean Kane energy is 1 eV or more lies 1.78 eV higher. But absorption is strong just above that gap, so the transition across the least direct gap doesn't describe the edge.", "Up to 11 eV, the mean ε₂, smoothed by 0.1 eV, has 5 peaks, of which the lowest in energy and the most prominent are 4.4 at 4.1 eV, 7.6 at 5.6 eV, 3.6 at 7.6 eV and 3.7 at 10.0 eV.", "Spin–orbit coupling, which is left out, narrows the least direct gap by 0.07 eV, and may move the onsets by as much.", "In hindsight, the test on AgO probably shows no error of HSE06's.", "The remaining notes are on the crystal's structure and ground state.", "The crystal lies 51 meV per atom above another structure of this formula, one from the Materials Project in space group C2/c."]}, "run_times": {"this_property": ["HSE06 single point with band energies (6 atoms, 5×5×5 k-mesh, bands at 8 k-points): 8 s on 16 vCPUs (AMD EPYC).", "r²SCAN single point with independent-particle optics (6 atoms, 256 k-points, 128-point k-mesh for the optics, 48 bands, k·p interpolation between the k-points): 18 s on 4 vCPUs (Intel Xeon).", "r²SCAN single point with independent-particle optics (6 atoms, 256 k-points, 1 k-point for the optics, 11 empty bands): 10 s on 4 vCPUs (Intel Xeon).", "Together these used 4.0 vCPU-minutes."]}}